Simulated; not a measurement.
{"formula": "Ca4Ta2O9", "space_group": "P6_3/m", "property": "effective masses", "method": {"name": "r²SCAN without spin–orbit coupling or phonons, as the bare bands' conductivity masses, averaged over each edge's carriers at 300 K", "program": "The DFT code and BoltzTraP2 26.3.1", "known_error": "We have no test on bands as narrow as its holes', whose masses depend strongly on the functional, and whose real carriers often hop as small polarons, while in our tests the electrons' masses of 12 semiconductors were 8% off HSE06's."}, "notes": ["A carrier's mass is the harmonic mean over directions.", "The distance to the next band is the least at one k-point, among the states within 0.1 eV of the edge.", "Spin–orbit coupling on its heavy atoms can change the masses markedly.", "The remaining notes are on the crystal's structure and ground state.", "In a wide-gap oxide of Ti, V, Nb, Ta, Mo or W, the gap in r²SCAN is typically 0 to 15% below the measured edge of absorption, by our tests."], "caution": "The crystal's structure or ground state is in some doubt; see the notes after the results.", "structure": {"cell": {"a": 5.655, "c": 15.022}, "sites": [["Ca", "2a", 0, 0, 0.25], ["Ca", "2b", 0, 0, 0], ["Ca", "4f", "1/3", "2/3", 0.1424], ["Ta", "4f", "1/3", "2/3", 0.6499], ["O", "6h", 0.428, 0.0329, 0.25], ["O", "12i", 0.057, 0.3437, 0.598]], "relaxed_in": "r²SCAN", "starting_structure": "a calculated one from the Alexandria database"}, "values": {"electron_mass_mₑ": 2.2, "electron_masses_by_direction_mₑ": {"in the ab plane": 1.6, "along c": 9.7}, "electron_density_of_states_mass_mₑ": 2.1, "effective_density_of_conduction_states_at_300_K_per_cm3": 7.8e+19, "conduction_bottom_at": "Γ", "distance_to_the_next_conduction_band_eV": 0.0, "hole_mass_mₑ": 5.2, "hole_masses_by_direction_mₑ": {"in the ab plane": 3.8, "along c": 18}, "hole_density_of_states_mass_mₑ": 10, "effective_density_of_valence_states_at_300_K_per_cm3": 8.2e+20, "valence_top_at": "M", "distance_to_the_next_valence_band_eV": 0.0}, "ground_state": {"method": "r²SCAN", "program": "dft", "energy_above_hull_meV_per_atom": 34, "magnetic_order": "none"}, "notes_on_the_results": {"notes": ["The remaining notes are on the crystal's structure and ground state.", "The crystal's relaxation began in space group P-3 with 30 atoms in the primitive cell, and ended within 0.03 Å of the higher symmetry of space group P6_3/m.", "The crystal lies 34 meV per atom above another structure of this formula, one from the Materials Project in space group P2_1/c."]}, "run_times": {"this_property": ["r²SCAN single point with band energies, 5 runs (30 atoms, 32 k-points): from 11 s (bands at 26 k-points) to 57 s (bands at 320 k-points) on 16 vCPUs (AMD EPYC), summing to 3.0 min.", "BoltzTraP2, band interpolation and Boltzmann transport (30 atoms, 17 bands, 469 irreducible k-points): 5 s on 4 vCPUs (AMD EPYC).", "Together these used 49 vCPU-minutes."]}}